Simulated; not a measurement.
{"formula": "Rb3KOs2O8", "space_group": "P-3m1", "property": "effective masses", "method": {"name": "r²SCAN without spin–orbit coupling or phonons, as the bare bands' conductivity masses, averaged over each edge's carriers at 300 K", "program": "The DFT code and BoltzTraP2 26.3.1"}, "notes": ["A carrier's mass is the harmonic mean over directions.", "The distance to the next band is the least at one k-point, among the states within 0.1 eV of the edge.", "The masses are averaged over magnetic domains.", "Spin–orbit coupling on its heavy atoms can change the masses markedly.", "The moments are held in their order, which a real crystal may have lost at 300 K. Another order, even of nearly the same energy, can halve or double a heavy mass.", "Values are capped at 50 mₑ. A heavier mass is only rough, and the interpolation's noise can make it far too light.", "The remaining notes are on the crystal's structure and ground state.", "With spin–orbit coupling a gap in r²SCAN is usually too narrow, so it needn't be nearer the real one than the gap without.", "The magnetic orders were compared without spin–orbit coupling, which is strong on Os, and can change which is lowest.", "r²SCAN can choose the wrong magnetic order, or give one to a crystal that really has none."], "caution": "Some of these results are doubtful; see the notes after them.", "values": {"electron_mass_mₑ": 11, "electron_masses_by_direction_mₑ": {"in the ab plane": 7.6, "along c": "over 50"}, "electron_density_of_states_mass_mₑ": 8.8, "effective_density_of_conduction_states_at_300_K_per_cm3": 6.6e+20, "distance_to_the_next_conduction_band_of_its_spin_eV": 0.01, "hole_mass_mₑ": 22, "hole_masses_by_direction_mₑ": {"in the ab plane": 17, "along c": 47}, "hole_density_of_states_mass_mₑ": 15, "effective_density_of_valence_states_at_300_K_per_cm3": 1.4e+21, "distance_to_the_next_valence_band_of_its_spin_eV": 0.0}, "structure": {"cell": {"a": 6.27, "c": 8.114}, "sites": [["Rb", "1a", 0, 0, 0], ["Rb", "2d", "1/3", "2/3", 0.3498], ["K", "1b", 0, 0, 0.5], ["Os", "2d", "1/3", "2/3", 0.8008], ["O", "2d", "1/3", "2/3", 0.0184], ["O", "6i", 0.1819, 0.8181, 0.7102]], "relaxed_in": "r²SCAN", "starting_structure": "a calculated one from the Alexandria database"}, "ground_state": {"method": "r²SCAN", "program": "dft", "energy_above_hull_meV_per_atom": 60, "magnetic_order": "antiferromagnetic"}, "notes_on_the_results": {"notes": ["Electrons: 7.57 mₑ in the ab plane and 50 along c, with a harmonic mean of 10.6. Their density-of-states mass, with all bands and valleys, is 8.80 mₑ. At the edge's own wavevector, the next band of its spin lies 0.17 eV higher. Among the states within 0.1 eV of the edge, that vertical distance falls to about 0.01 eV.", "The gap of these bands, 1.30 eV, is well under HSE06's, 2.50, so their edges may be other states than the real ones, or have other shapes.", "The magnetic cell is twice as large as the crystal's primitive cell. That folds the bands, so the next band can be the same one, brought from another wavevector.", "The remaining notes are on the crystal's structure and ground state.", "Without a U, the gap in r²SCAN of a compound with moments on an open d shell can be several times too narrow."], "on_the_method": {"known_error": "We have no test on magnets or on bands as narrow as its electrons' and holes', whose masses depend strongly on the functional, and whose real carriers often hop as small polarons."}}, "run_times": {"this_property": ["r²SCAN single point with band energies, 5 runs (28 atoms, 72 k-points, spin-polarised): from 16 s (bands at 35 k-points) to 1.7 min (bands at 320 k-points) on 16 vCPUs, summing to 4.1 min.", "BoltzTraP2, band interpolation and Boltzmann transport (28 atoms, 16 bands, 216 irreducible k-points): 4 s on 4 vCPUs (AMD EPYC).", "Together these used 66 vCPU-minutes."]}}